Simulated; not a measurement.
{"material": "amorphous Co₇₀Si₁₃B₁₂P₅", "nominal_atomic_percent": {"B": 12.0, "Co": 70.0, "P": 5.0, "Si": 13.0}, "how_its_cells_were_made": "The learned potential PET-OMat-S 1.0 cooled 4 melts of about 100 atoms (starting temperature 2300 to 2700 K) at 65 to 74 K/ps, with its pressure corrected to DFT's, to 45% of their starting temperature, and then to 300 K in a few ps. VASP, in r²SCAN at one k-point, with collinear spin from a ferromagnetic start, then relaxed each glass's atoms and volume at 0 K. So fast a quench leaves more disorder than a real glass has, and the composition may really crystallise or unmix.", "cell": "Number 4 of 4. One cell's values scatter about the glass's.", "atoms_in_the_cell": {"B": 12, "Co": 71, "P": 5, "Si": 13}, "structure": {"method": "A learned potential's quench, relaxed in r²SCAN by VASP.", "cubic_cell_side_angstrom": 10.099, "positions_angstrom": {"B": [[6.36, 0.38, 3.02], [6.39, 5.31, 0.08], [5.11, 8.47, 6.27], [4.07, 0.94, 4.93], [4.13, 8.61, 0.06], [0.96, 2.07, 1.3], [8.58, 5.59, 7.8], [7.89, 10.0, 5.7], [9.56, 9.82, 3.15], [7.66, 8.28, 8.1], [6.51, 1.26, 0.47], [1.16, 7.83, 8.83]], "Co": [[7.19, 8.18, 6.15], [4.67, 0.2, 9.13], [2.33, 9.32, 9.63], [3.46, 2.87, 4.73], [1.19, 8.52, 3.34], [4.4, 4.77, 0.49], [6.14, 1.98, 8.59], [6.45, 6.04, 6.68], [9.39, 7.42, 7.22], [1.82, 7.06, 7.13], [0.01, 1.7, 3.06], [7.05, 4.33, 3.76], [7.99, 0.89, 4.04], [5.83, 9.96, 4.94], [8.74, 9.89, 7.5], [8.84, 4.39, 9.73], [1.24, 7.61, 0.81], [0.8, 1.36, 9.52], [8.58, 5.57, 5.69], [7.14, 9.81, 9.43], [9.08, 3.16, 4.91], [9.25, 7.92, 2.24], [5.52, 9.64, 1.26], [0.57, 9.99, 1.44], [3.46, 9.08, 7.34], [9.11, 3.79, 7.28], [9.27, 5.39, 3.31], [0.6, 4.03, 1.78], [7.72, 1.8, 6.44], [4.73, 2.18, 0.75], [2.4, 3.15, 0.14], [4.91, 5.01, 4.69], [9.03, 2.26, 0.92], [7.61, 6.59, 9.16], [7.48, 6.0, 1.62], [8.47, 2.08, 8.75], [5.39, 7.36, 4.68], [6.79, 3.41, 0.38], [6.95, 8.56, 3.12], [2.44, 2.62, 2.58], [9.37, 8.31, 9.57], [1.36, 4.47, 4.41], [2.68, 1.27, 8.28], [4.83, 3.95, 6.82], [2.79, 4.93, 8.3], [0.46, 6.75, 4.98], [4.44, 1.07, 2.99], [4.14, 6.68, 6.69], [2.09, 0.58, 3.61], [0.37, 5.93, 8.89], [8.98, 8.42, 4.69], [6.75, 2.15, 2.33], [0.96, 9.51, 7.67], [3.09, 4.79, 2.73], [6.92, 4.28, 8.27], [3.33, 6.89, 1.68], [4.56, 1.57, 6.77], [5.87, 2.36, 4.74], [3.05, 9.24, 1.98], [5.58, 8.05, 8.28], [10.04, 0.3, 5.2], [2.88, 6.72, 4.44], [3.2, 7.09, 9.2], [8.04, 0.12, 1.67], [5.43, 7.09, 0.46], [2.38, 0.73, 6.02], [2.22, 3.15, 6.78], [3.62, 9.09, 4.6], [0.25, 1.72, 7.1], [6.24, 10.1, 7.25], [5.35, 5.9, 2.58]], "P": [[9.16, 0.29, 9.86], [8.65, 3.32, 2.75], [3.01, 4.97, 5.86], [4.74, 8.17, 2.82], [7.01, 3.86, 5.99]], "Si": [[4.99, 3.51, 2.74], [1.11, 2.31, 4.92], [2.79, 1.0, 0.81], [5.09, 5.74, 8.57], [9.63, 6.05, 0.94], [0.74, 3.49, 8.75], [0.63, 5.16, 6.6], [7.39, 8.16, 0.87], [2.08, 5.37, 0.47], [1.24, 6.24, 2.79], [1.58, 8.68, 5.58], [7.43, 6.59, 4.05], [4.17, 3.11, 8.8]]}}, "density": {"method": "The volume that VASP's r²SCAN gave after the learned potential's quench.", "known_error": "Against 31 measured amorphous metals it was 3% high on average, and its root-mean-square error in a change was 9%.", "g_per_cm3": 7.79}}